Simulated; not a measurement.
{"formula": "Y2CrRuO7", "space_group": "Imma", "property": "plasma frequency and Fermi velocity", "method": {"name": "r²SCAN+U (U = 1 eV on Cr)", "program": "The DFT code and BoltzTraP2 26.3.1", "known_error": "In our tests on 28 metals, its plasma frequencies missed the measured ones by 13% in the median and were mostly too high, most of all in the magnets Fe and FeSn, at 1.7 and 2.6 times the measured."}, "notes": ["BoltzTraP2 interpolated the bands from 343 irreducible k-points. The sums over the Fermi surface are at 300 K, without spin–orbit coupling. The plasma frequency is Drude's, unscreened. All electrons are taken to have one mean free path λ, which isn't calculated. Correlations that make electrons heavier are left out.", "These figures depend on the U, and this method can leave a real Mott insulator metallic.", "These are the figures of the magnetic order that is given, and can change much with that order.", "The remaining notes are on the crystal's structure and ground state.", "r²SCAN+U can choose the wrong magnetic order, or give one to a crystal that really has none."], "caution": "The crystal's structure or ground state is in some doubt; see the notes after the results.", "values": {"plasma_frequency_eV": 0.98, "rms_fermi_velocity_1e5_m_per_s": 1.6, "resistivity_times_mean_free_path_1e-16_ohm_m2": 85.1, "lowest_plasma_frequency_eV": 0.94, "highest_plasma_frequency_eV": 1.02, "resistivity_times_mean_free_path_along_best_axis_1e-16_ohm_m2": 78.2, "resistivity_times_mean_free_path_along_worst_axis_1e-16_ohm_m2": 93.2, "spin_polarisation_of_current_percent": 100}, "structure": {"cell": {"a": 7.116, "b": 7.151, "c": 10.088}, "sites": [["Y", "4a", 0, 0, 0], ["Y", "4c", 0.25, 0.25, 0.25], ["Cr", "4d", 0.25, 0.25, 0.75], ["Ru", "4b", 0, 0, 0.5], ["O", "4e", 0, 0.25, 0.1268], ["O", "4e", 0, 0.25, 0.4184], ["O", "4e", 0, 0.25, 0.836], ["O", "16j", 0.2033, 0.0417, 0.6252]], "relaxed_in": "r²SCAN+U (U = 1 eV on Cr)", "starting_structure": "a guess, made by putting other elements into another crystal's structure, and relaxing or resizing it with learned potentials"}, "ground_state": {"method": "r²SCAN+U", "program": "dft", "energy_above_hull_meV_per_atom": 0, "magnetic_order": "ferrimagnetic"}, "notes_on_the_results": {"notes": ["The plasma frequency is 1.02 eV along b, 0.98 along a and 0.94 along c, with a root mean square of 0.98.", "The resistivity times λ is 78.2 × 10⁻¹⁶ Ω m² along b, 85.3 along a and 93.2 along c, with a harmonic mean of 85.1.", "The mean plasma frequency is 0.98 eV for the spin of the positive moments and 0.00 eV for the spin of the negative moments, which add in squares. In these sums the two spins have 0.17 and 0.00 states per eV and atom. With one relaxation time, the current's spin polarisation is 100%, in favour of the spin of the positive moments.", "The remaining notes are on the crystal's structure and ground state.", "The crystal comes out as a metal with its U, which suits insulators: a U favours moments, and an order of charges or orbitals that would open a gap can be missed.", "The ground state leaves out spin–orbit coupling, which is strong on Ru, and can change or remove the moments, and with them the order and any gap."]}, "run_times": {"this_property": ["r²SCAN+U single point with band energies, 5 runs (22 atoms, 384 k-points, spin-polarised): from 32 s (bands at 58 k-points) to 79 s (bands at 320 k-points) on 16 vCPUs (AMD EPYC), summing to 5.0 min.", "BoltzTraP2, band interpolation and Boltzmann transport, 3 runs (22 atoms, 5 bands): from 3 s (58 irreducible k-points) to 4 s (125 irreducible k-points) on 4 vCPUs (AMD EPYC), summing to 10 s.", "Together these used 81 vCPU-minutes."]}}